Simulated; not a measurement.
{"formula": "Tl2CdGeTe4", "space_group": "I-42m", "property": "Bader charges", "method": {"name": "r²SCAN+rVV10, with Bader's analysis of the density", "program": "our DFT code", "known_error": "In our tests on over 100 crystals, our DFT code's and VASP's mean charges of an element differed by 0.01 e in the median, and by about 0.3 e at most, in perchlorates, where our DFT code's match a calculation with all the electrons."}, "notes": ["A Bader charge is not an oxidation state: in a salt it's usually smaller, and in an alloy it also counts how the atoms share the space.", "Our own script averages the atoms' charges, and gives any maximum of the density on a bond between two like atoms of a non-metal or metalloid to those atoms.", "The values leave out spin–orbit coupling."], "caution": "The crystal's structure or ground state is in some doubt; see the notes after the results.", "values": {"mean_charges_e": {"Tl": 0.48, "Cd": 0.6, "Ge": 0.45, "Te": -0.5}, "mean_basin_volumes_Å3": {"Tl": 29.1, "Cd": 22.1, "Ge": 19.4, "Te": 38.4}}, "structure": {"cell": {"a": 8.443, "c": 7.102}, "sites": [["Tl", "4c", 0, 0.5, 0], ["Cd", "2a", 0, 0, 0], ["Ge", "2b", 0, 0, 0.5], ["Te", "8i", 0.174, 0.174, 0.2753]], "relaxed_in": "r²SCAN+rVV10", "starting_structure": "a measured one from the Crystallography Open Database"}, "ground_state": {"method": "r²SCAN+rVV10", "program": "our DFT code", "energy_above_hull_meV_per_atom": 0, "magnetic_order": "none"}, "notes_on_the_results": {"notes": ["The remaining notes are on the crystal's structure and ground state.", "In r²SCAN+rVV10, a gap as narrow as this crystal's is often half the real one, or less."]}, "run_times": {"this_property": ["Our DFT code, r²SCAN+rVV10 single point with Bader charges (8 atoms, 192 k-points): 38 s on 4 vCPUs (AMD EPYC)."]}}